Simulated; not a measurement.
{"formula": "LaNi2PtB", "space_group": "Imma", "property": "orbital make-up of the electronic states", "method": {"name": "r²SCAN, with Löwdin's projections of the states", "program": "our DFT code", "known_error": "In our tests on 61 crystals, our DFT code and VASP agreed within 0.05 eV on a centre and 1 point on a share nine times in ten, but another choice of orbitals often changes a share by 10 to 60% of itself, and typically moves a centre by 0.1 eV, or by 0.3 for an early metal's d and 0.7 for a metal's p."}, "notes": ["Our DFT code projects the states on free atoms' orbitals, made orthogonal by Löwdin's method, and our own script averages over energy, so counts and shares are approximate.", "A shell's centre is the mean energy of the middle 80% of its filled states, over all its element's atoms, and its marks are the means around their 10% and 90% points. Its count includes its share of the bonds, so a formally empty shell has one too.", "Energies are from the Fermi level, and states are counted down to −12 eV, or −17 for La 5d and B 2p. A shell may have gaps between its marks, so its centre is a mean and needn't be a level. Weight in a distant band can pull a mark far out, and the centre too.", "Densities of states are of both spins, and are converged to about 5%, except beside narrow peaks and in dips. Those at the Fermi level are averaged over about 0.1 eV, so beside a steep edge they take in its tail.", "The rest of the states lies in shells that aren't named, such as most elements' outer s, or in no orbital, as between the atoms. Most metals' empty p shells aren't projected on, so their neighbours' counts and shares take in part of that weight.", "The d shell of La is wide enough to take in part of the neighbours' states, so its weight in the filled states and at the Fermi level can be too high.", "The f shell of La is empty in the free atom, so its count is mixed in from other states, and its weight in the filled states and at the Fermi level depends much on the projection.", "These states are calculated without spin–orbit coupling, which would split Pt 5d."], "values": {"filled_shells": {"La 5d": {"electrons_per_atom": 2.1, "centre_eV": -2.77, "lower_mark_eV": -5.9, "upper_mark_eV": -0.5}, "La 4f": {"electrons_per_atom": 0.2, "centre_eV": -2.16, "lower_mark_eV": -4.6, "upper_mark_eV": -0.5}, "Ni 3d": {"electrons_per_atom": 8.8, "centre_eV": -2.04, "lower_mark_eV": -4.1, "upper_mark_eV": -1.0}, "Pt 5d": {"electrons_per_atom": 8.8, "centre_eV": -3.94, "lower_mark_eV": -5.7, "upper_mark_eV": -1.8}, "B 2p": {"electrons_per_atom": 2.7, "centre_eV": -4.37, "lower_mark_eV": -6.7, "upper_mark_eV": -1.1}}, "states_at_the_fermi_level_per_eV_per_atom": 0.51, "mean_states_per_eV_per_atom_in_ranges_from_the_fermi_level": {"−1.5 to 0 eV": 1.12, "−0.3 to 0 eV": 0.51, "0 to 0.3 eV": 0.39, "0 to 1.5 eV": 0.5}, "shares_at_the_fermi_level_percent": {"Ni 3d": 32, "La 5d": 20, "B 2p": 17, "Pt 5d": 13, "La 4f": 2, "the rest": 16}, "states_at_the_fermi_level_per_eV_per_atom_of_its_element": {"La 5d": 0.52, "La 4f": 0.058, "Ni 3d": 0.42, "Pt 5d": 0.33, "B 2p": 0.43}}, "structure": {"cell": {"a": 4.959, "b": 7.298, "c": 8.658}, "sites": [["La", "4e", 0, 0.25, 0.428], ["Ni", "8g", 0.25, 0.5779, 0.25], ["Pt", "4a", 0, 0, 0], ["B", "4e", 0, 0.25, 0.8566]], "relaxed_in": "r²SCAN", "starting_structure": "a calculated one, made by putting other elements into a structure from the Materials Project or the Crystallography Open Database and relaxing it with the learned potential PET-OMat"}, "ground_state": {"method": "r²SCAN", "program": "our DFT code", "energy_above_hull_meV_per_atom": 43, "magnetic_order": "none"}, "notes_on_the_results": {"notes": ["Within 1.5 eV of the Fermi level the density of states, per eV and atom and averaged over about 0.1 eV, is highest (2.14) at −1.05 eV. It stays above half of that from −2.43 to −0.88 eV, which reaches beyond those 1.5 eV. Within 1.5 eV of the Fermi level it is lowest (0.29) at +0.30 eV."]}, "run_times": {"this_property": ["Our DFT code, r²SCAN single point with density of states (10 atoms, 8×8×8 k-mesh, 15×15×15 k-mesh for the density of states): 45 s on 16 vCPUs (AMD EPYC)."]}}